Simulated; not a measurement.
{"formula": "SrCaGe4", "space_group": "Immm", "property": "relaxed structure and formation energy", "method": {"name": "r²SCAN", "program": "dft", "known_error": "On alloys and other crystals with few anions or none in our tests, it missed measured formation enthalpies by 0.05 eV per atom and volumes by 1.5% on average. Its competing phases and elements may have used any of our builds. Put on one zero, their energies agreed within 0.13 meV per atom in nine of ten, but about one magnetic run in fifty ended in another state."}, "notes": ["A learned potential took the relaxation's first steps, and DFT finished it. No distortion of lower symmetry was looked for, except any that an order of spins or orbitals brings, so the crystal may be unstable against one.", "The hull is built from a list of measured and predicted phases of these elements, in the same method. Most of those were relaxed by a learned potential and then loosely by DFT, which in a few left the potential's cell as it was.", "The states at the Fermi level are averaged over about 0.1 eV.", "The formation energy is relative to fcc Sr (ferromagnetic in r²SCAN, unlike the real metal; the moments lower that metal by about 8 meV per Sr atom), fcc Ca and diamond Ge.", "Our list of phases has no other structure of this formula, so none was compared."], "structure": {"cell": {"a": 4.02, "b": 8.298, "c": 8.847}, "sites": [["Sr", "2a", 0, 0, 0], ["Ca", "2c", 0.5, 0.5, 0], ["Ge", "8l", 0, 0.3392, 0.2413]], "relaxed_in": "r²SCAN", "before_relaxation": {"source": "a calculated one from the Alexandria database", "space_group": "Immm", "cell": {"a": 4.102, "b": 8.293, "c": 8.831}, "sites": [["Sr", "2a", 0, 0, 0], ["Ca", "2c", 0.5, 0.5, 0], ["Ge", "8l", 0, 0.3388, 0.2361]]}}, "values": {"formation_energy_eV_per_atom": -0.458, "energy_above_hull_meV_per_atom": 108, "cohesive_energy_eV_per_atom": 3.69, "band_gap_eV": 0.0, "states_at_fermi_level_per_eV_per_atom": 0.32, "unenhanced_sommerfeld_coefficient_mJ_per_K2_per_mol_of_atoms": 0.75, "density_g_per_cm3": 4.71, "volume_Å3_per_atom": 24.6, "magnetic_order": "none", "dimensions_of_bonding": 3, "is_polar": false, "nearest_neighbours_Å": {"Ge–Ge": 2.5, "Ca–Ge": 3.22, "Sr–Ge": 3.33}, "neighbours": {"Sr": "12 Ge (8 at 3.33 and 4 at 3.53 Å) and 2 Sr at 4.02 Å", "Ca": "12 Ge (8 at 3.22 and 4 at 3.63 Å)", "Ge": "3 Ge (2 at 2.50 and 1 at 2.67 Å), 3 Ca (2 at 3.22 and 1 at 3.63 Å) and 3 Sr (2 at 3.33 and 1 at 3.53 Å)"}, "lowest_mixture_of_other_formulas": [{"formula": "CaGe2", "space_group": "R-3m", "share_of_atoms": 0.5, "formation_energy_eV_per_atom": -0.56, "structure_is_from": "the Materials Project"}, {"formula": "SrGe2", "space_group": "P-3m1", "share_of_atoms": 0.5, "formation_energy_eV_per_atom": -0.572, "structure_is_from": "the Materials Project"}], "energy_above_that_mixture_meV_per_atom": 108}, "notes_on_the_results": {"notes": ["No moments survive from a start with parallel spins."]}, "run_times": {"relaxation_and_ground_state": ["The learned potential PET-MAD, first guess at the structure, which DFT may not use (6 atoms): 13 s on 4 vCPUs (AMD EPYC).", "r²SCAN single point, 4 runs (6 atoms): from 8 s (288 k-points, light settings) to 13 s (576 k-points) on 4 vCPUs (AMD EPYC), summing to 43 s.", "r²SCAN relaxation (6 atoms, 288 k-points, 7 steps): 22 s on 4 vCPUs (AMD EPYC).", "r²SCAN relaxation (6 atoms, 576 k-points, 6 steps): 15 s on 16 vCPUs (AMD EPYC).", "r²SCAN single point with band energies (6 atoms, 320 k-points, bands at 259 k-points): 7 s on 16 vCPUs (AMD EPYC).", "Together these used 11 vCPU-minutes."]}}